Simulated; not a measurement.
{"formula": "PrMn6Sn6", "space_group": "Immm", "property": "relaxed structure and formation energy", "method": {"name": "r²SCAN", "program": "our DFT code", "known_error": "On magnetic metals in our tests, it missed measured formation enthalpies by 0.08 eV per atom and volumes by 2% on average. Its competing phases and elements may have used any of our builds. Put on one zero, their energies agreed within 0.13 meV per atom in nine of ten, but about one magnetic run in fifty ended in another state."}, "notes": ["A learned potential took the relaxation's first steps, and DFT finished it. No distortion of lower symmetry was looked for, except any that an order of spins or orbitals brings, so the crystal may be unstable against one.", "The values with spin–orbit coupling rest on a further run, with no atom moved and the spins started along c. All the others leave it out. The coupling's change in the states at the Fermi level is from a coarse mesh of k-points, which in our tests left it up to 0.06 per eV per atom off.", "The hull is built from a list of measured and predicted phases of these elements, in the same method. Most of those were relaxed by a learned potential and then loosely by DFT, which in a few left the potential's cell as it was.", "The states at the Fermi level are averaged over about 0.1 eV.", "A label such as Pr1 counts that element's sites, in the structure's order.", "Pr is calculated as trivalent, with its 4f electrons held in the core, so their moment and levels are left out. Its PAW file is pslibrary's, regenerated with an added f projector that was set by agreement with VASP.", "Holding 4f in the core leaves false steps in formation energy from one lanthanide to the next. The energy above the hull mostly cancels these steps. r²SCAN puts grey tin, the reference for Sn, about 0.1 eV per atom too far below white tin, the metal (against the real difference in Mehl et al., arXiv:2010.07168). So a metal's formation energy can be about 0.1 eV too high for each Sn atom, as our fit to measured intermetallics also finds, with a wide scatter. That changes its energy above the hull only where elemental Sn is a competing phase. A frozen 4f shell overstates the lanthanides' contraction.", "A non-collinear magnetic order, of which none was calculated, may be lower.", "Its values with spin–orbit coupling are our DFT code's without it, plus the changes that VASP finds in r²SCAN, since our DFT code can't add it with our PAW files that hold 4f electrons in the core.", "r²SCAN can give a metal moments that are too large, or that the real one lacks, and can choose the wrong order.", "r²SCAN's large moments on Mn made several metals' volumes over 5% too large in our tests."], "caution": "Some of these results are doubtful; see the notes after them.", "values": {"formation_energy_eV_per_atom": -0.192, "energy_above_hull_meV_per_atom": 14, "band_gap_eV": 0.0, "states_at_fermi_level_per_eV_per_atom": 0.61, "unenhanced_sommerfeld_coefficient_mJ_per_K2_per_mol_of_atoms": 1.44, "density_g_per_cm3": 7.53, "volume_Å3_per_atom": 20.06, "magnetic_order_without_4f_moments": "ferrimagnetic", "kind_of_order_is_decided_in_this_method": false, "net_moment_without_4f_moments_μB_per_formula_unit": 2.27, "formation_energy_with_spin_orbit_eV_per_atom": -0.19, "band_gap_with_spin_orbit_eV": 0.0, "states_at_fermi_level_with_spin_orbit_per_eV_per_atom": 0.61, "dimensions_of_bonding": 3, "is_polar": false, "nearest_neighbours_Å": {"Mn–Sn": 2.78, "Sn–Sn": 2.88, "Pr–Sn": 3.1}, "neighbours": {"Pr1 and Pr2": "8 Sn at 3.10 to 3.35 Å and 12 Mn at 3.61 to 3.70 Å", "Mn1, Mn2 and Mn4": "6 Sn at 2.79 to 3.04 Å, 4 Mn at 2.84 to 2.90 Å and 2 Pr at 3.61 to 3.69 Å", "Mn3": "6 Sn at 2.78 to 3.01 Å, 4 Mn (2 at 2.84 and 2 at 2.88 Å) and 2 Pr at 3.70 Å", "Sn1": "7 Sn (1 at 2.93, 2 at 3.48 and 4 at 3.62 Å), 6 Mn (4 at 2.99 and 2 at 3.01 Å) and 1 Pr at 3.10 Å", "Sn2 and Sn5": "6 Mn at 2.79 to 2.82 Å, 3 Sn at 3.31 to 3.34 Å and 3 Pr at 3.32 to 3.35 Å", "Sn3": "6 Mn (4 at 2.81 and 2 at 2.87 Å), 5 Sn (1 at 3.31, 2 at 3.33 and 2 at 3.49 Å) and 2 Pr at 3.31 Å", "Sn4": "6 Mn (2 at 2.82 and 4 at 2.85 Å) and 9 Sn at 3.20 to 3.69 Å", "Sn6": "6 Mn (2 at 2.78 and 4 at 2.84 Å), 1 Pr at 3.27 Å and 7 Sn (2 at 3.33, 1 at 3.38 and 4 at 3.58 Å)", "Sn7": "6 Mn (4 at 2.81 and 2 at 2.87 Å) and 5 Sn (2 at 3.28, 1 at 3.38 and 2 at 3.48 Å)", "Sn8": "4 Sn (1 at 2.88, 1 at 3.49 and 2 at 3.58 Å), 6 Mn (2 at 2.93, 2 at 3.01 and 2 at 3.04 Å) and 1 Pr at 3.13 Å"}, "lowest_mixture_of_other_formulas": [{"formula": "Mn3Sn2", "space_group": "Pnma", "share_of_atoms": 0.538, "formation_energy_eV_per_atom": -0.062, "structure_is_from": "the Materials Project"}, {"formula": "Pr5Sn13", "space_group": "Immm", "share_of_atoms": 0.277, "formation_energy_eV_per_atom": -0.588, "structure_is_by_analogy": true}, {"formula": "Mn3Sn", "space_group": "Pm-3m", "share_of_atoms": 0.185, "formation_energy_eV_per_atom": -0.056, "structure_is_by_analogy": true}], "energy_above_that_mixture_meV_per_atom": 14}, "structure": {"cell": {"a": 5.781, "b": 9.138, "c": 29.627}, "sites": [["Pr", "2a", 0, 0, 0], ["Pr", "4j", 0.5, 0, 0.169], ["Mn", "4h", 0, 0.2539, 0.5], ["Mn", "8k", 0.25, 0.25, 0.25], ["Mn", "8l", 0, 0.2526, 0.166], ["Mn", "16o", 0.2509, 0.2477, 0.0835], ["Sn", "4g", 0, 0.3394, 0], ["Sn", "4i", 0, 0, 0.1121], ["Sn", "4i", 0, 0, 0.2238], ["Sn", "4i", 0, 0, 0.4459], ["Sn", "4j", 0.5, 0, 0.0559], ["Sn", "4j", 0.5, 0, 0.2793], ["Sn", "4j", 0.5, 0, 0.3935], ["Sn", "8l", 0, 0.1575, 0.3311]], "relaxed_in": "r²SCAN", "before_relaxation": {"source": "a calculated one from the Materials Project", "space_group": "Immm", "cell": {"a": 5.514, "b": 9.16, "c": 28.585}, "sites": [["Pr", "2a", 0, 0, 0], ["Pr", "4j", 0.5, 0, 0.1691], ["Mn", "4h", 0, 0.2512, 0.5], ["Mn", "8k", 0.25, 0.25, 0.25], ["Mn", "8l", 0, 0.25, 0.1664], ["Mn", "16o", 0.25, 0.2489, 0.0834], ["Sn", "4g", 0, 0.3354, 0], ["Sn", "4i", 0, 0, 0.1122], ["Sn", "4i", 0, 0, 0.2245], ["Sn", "4i", 0, 0, 0.4446], ["Sn", "4j", 0.5, 0, 0.0563], ["Sn", "4j", 0.5, 0, 0.281], ["Sn", "4j", 0.5, 0, 0.39], ["Sn", "8l", 0, 0.1643, 0.3339]]}}, "notes_on_the_results": {"notes": ["The formation energy is relative to double hcp Pr, antiferromagnetic δ-Mn (lower in r²SCAN than its usual form) and grey Sn.", "The Mn₃Sn in the mixture lies 17 meV per atom below a measured form, which is in space group P6_3/mmc (COD 1522909).", "Another structure of this formula, one built by analogy with a form of SmMn₆Sn₆, in space group P6/mmm, lies 1 meV per atom above the crystal, which counts as a tie, and has nearly the same volume.", "The relaxed crystal is itself among the listed phases, one from the Materials Project, and the Materials Project or the COD lists a sample in its space group.", "The magnetic order is undecided, since the lowest states are too close to rank with confidence."]}, "run_times": {"relaxation_and_ground_state": ["The learned potential PET-OMat, first guess at the structure, which DFT may not use (39 atoms): 8 s on 4 vCPUs (Intel Xeon).", "Our DFT code, r²SCAN single point, 85 runs (spin-polarised): from 15 s (39 atoms, 40 k-points, light settings) to 7.3 min (39 atoms, 120 k-points) on 16 vCPUs, summing to 1.7 h.", "Our DFT code, r²SCAN relaxation, 4 runs (39 atoms, spin-polarised): from 2.0 min (64 k-points, 6 steps) to 6.7 min (64 k-points, 7 steps) on 16 vCPUs (Intel Xeon), summing to 17 min.", "Our DFT code, r²SCAN single point with band energies (39 atoms, 120 k-points, bands at 59 k-points, spin-polarised): 3.6 min on 16 vCPUs (Intel Xeon)."]}}